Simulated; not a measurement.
{"material": "amorphous Zr₈₀Si₁₀Ta₁₀ oxide", "family": "amorphous high-κ oxides", "design": {"base": "Zr", "second": "Si", "second_percent": 10, "third": "Ta", "third_percent": 10, "fourth": null, "fourth_percent": 0, "nitrogen": 0}, "nominal_atomic_percent": {"O": 67.21, "Si": 3.28, "Ta": 3.28, "Zr": 26.23}, "method": "One cell of this glass, which learned potentials quenched from the melt and DFT then relaxed. One cell's values scatter about the glass's. Springs kept the hot anions from pairing. So fast a quench leaves more disorder than a real glass has, and the composition may really crystallise or unmix. VASP then calculated the cells in r²SCAN+rVV10 at one k-point, without spin. A cell counts as relaxed if no force is over 0.15 eV/Å. A learned potential proposes how the ions follow a strain or a field, and directions in which it slides are pinned. That can leave one cell's modulus a fifth too high. The moduli are Voigt's averages, an upper bound. Neighbours are counted within 1.32 times the cation's usual distance to its three nearest anions, and their means are over the cations. The mean bond length averages each kind of bond's median. The formation energy is from the elements' crystals and molecules, whose runs had their own cutoff and k-meshes, with no correction. The electrons' responses are plain r²SCAN's. The spectrum is of independent electrons on a finer mesh, with the empty bands raised by HSE06's shift. Tauc's line is fitted where α is 30,000 to 200,000 per cm, and no gap is given where it ends well below the cells' lowest transitions. The index is at 633 nm, from ε∞ in a finite field, with that spectrum's dispersion.", "check_against_measurements": {"summary": "Against measurements on dense films and bulk glasses of oxides and oxynitrides, this method's mean error, and its root-mean-square error in a change, were: density 1% low and 5% (45 cases); Young's modulus 18% low and 21% (29 cases); index 1% high and 3% (34 cases); dielectric constant κ 3% low and 37% (76 cases); Tauc gap 13% low and 23% (31 cases, and 1 with no value). Over amorphous materials of all sorts, they were 1% high and 2% for 50 bond lengths, and 1% high and 13% for 53 coordination numbers. No formation energy or thermal conductivity was compared.", "properties": {"density": {"bar": "met", "least_change_taken_as_resolved": "12%"}, "Young's modulus": {"bar": "missed, with an error in a change of 21% (23% among films), against a bar of 11% and 64% for predicting no change", "least_change_taken_as_resolved": "26%"}, "refractive index": {"bar": "missed, with an error in a change of 4.1% among films, against a bar of 3.5% and 19% for predicting no change", "least_change_taken_as_resolved": "7%"}, "dielectric constant κ": {"bar": "missed, with an error in a change of 37% (45% among films), against a bar of 15% and 90% for predicting no change", "least_change_taken_as_resolved": "57%"}, "Tauc gap": {"bar": "missed, with an error in a change of 23%, against a bar of 9% and 39% for predicting no change", "least_change_taken_as_resolved": "26%"}, "mean bond length": {"bar": "missed, with an error in a change of 2.7% among films, against a bar of 2% and 22% for predicting no change", "least_change_taken_as_resolved": "4%"}, "mean coordination number": {"bar": "missed, with an error in a change of 13% (15% among films), against a bar of 10% and 69% for predicting no change", "least_change_taken_as_resolved": "17%"}}}, "known_limit": "In the comparison with measurements, five of nine films with much La or Zr had a calculated κ of 1.6 to 1.8 times the measured one, though two of LaLuO₃ had a third too little. So a rise in κ that comes from adding either may not be real.", "atoms_in_the_cell": {"O": 67, "Si": 4, "Ta": 2, "Zr": 27}, "density_g_per_cm3": 5.473, "youngs_modulus_gpa": 128.64, "mean_coordination": 6.455, "mean_bond_length_angstrom": 2.101, "formation_energy_ev_per_atom": -3.53, "bulk_modulus_gpa": 114.463, "shear_modulus_gpa": 48.999, "failures": [], "structure_from_the_learned_potential": {"cubic_cell_side_angstrom": 10.694, "positions_angstrom": {"O": [[1.101, 7.123, 7.135], [7.437, 7.853, 10.049], [7.104, 5.736, 7.241], [2.45, 9.031, 6.453], [5.022, 3.456, 9.812], [5.131, 6.512, 10.549], [4.796, 8.396, 3.338], [4.629, 5.624, 7.967], [9.165, 5.643, 0.603], [0.212, 3.992, 0.224], [4.755, 8.991, 0.969], [10.147, 1.873, 5.848], [3.97, 1.199, 10.601], [0.212, 7.744, 1.086], [2.611, 4.46, 0.168], [9.762, 7.701, 3.5], [2.23, 4.507, 7.027], [7.684, 2.702, 8.906], [1.385, 0.62, 7.408], [4.761, 3.106, 1.727], [9.445, 10.469, 7.78], [10.462, 0.268, 1.897], [4.397, 0.405, 2.905], [7.404, 4.319, 1.622], [2.637, 6.75, 1.193], [7.693, 6.825, 4.949], [4.651, 3.197, 7.199], [10.593, 9.763, 5.441], [9.888, 5.242, 6.318], [5.099, 7.977, 6.488], [6.805, 9.156, 4.954], [7.098, 0.127, 8.622], [7.611, 3.36, 6.458], [2.401, 6.42, 9.263], [10.159, 8.654, 9.248], [8.78, 10.201, 0.092], [2.006, 0.247, 3.97], [4.094, 0.246, 7.796], [7.218, 5.173, 9.576], [2.517, 2.314, 5.476], [6.502, 1.573, 0.429], [6.719, 10.168, 2.31], [10.281, 5.754, 8.864], [2.252, 2.235, 1.777], [2.236, 2.59, 8.745], [8.691, 10.614, 3.939], [1.937, 9.283, 9.257], [7.281, 1.971, 3.085], [8.33, 4.378, 3.937], [0.445, 5.657, 2.434], [9.07, 2.594, 0.727], [4.726, 10.555, 5.362], [6.986, 7.652, 2.126], [0.779, 0.791, 10.179], [7.062, 0.771, 6.128], [5.906, 4.973, 4.996], [10.077, 2.955, 8.265], [10.457, 2.644, 2.993], [3.692, 6.269, 5.399], [5.383, 5.605, 2.451], [1.674, 8.058, 3.35], [9.522, 7.767, 6.855], [7.192, 8.531, 7.675], [4.435, 8.277, 8.712], [3.155, 4.186, 3.615], [5.082, 2.52, 4.422], [2.244, 9.571, 0.996]], "Si": [[5.078, 2.296, 0.297], [5.881, 8.803, 2.102], [0.405, 7.303, 2.698], [10.356, 6.425, 7.364]], "Ta": [[8.29, 9.356, 9.102], [8.072, 5.076, 5.71]], "Zr": [[6.94, 6.13, 0.804], [1.0, 2.743, 7.078], [5.87, 10.007, 7.057], [0.508, 2.054, 1.031], [3.198, 7.186, 7.17], [6.291, 3.911, 8.068], [8.017, 0.917, 1.442], [0.484, 9.25, 7.382], [3.428, 8.023, 10.454], [3.297, 2.009, 3.395], [6.118, 7.017, 8.628], [9.047, 4.056, 9.769], [6.32, 0.469, 4.159], [6.273, 3.801, 3.266], [8.516, 1.568, 7.376], [0.262, 9.634, 0.208], [3.021, 9.478, 2.786], [0.866, 5.914, 0.083], [10.456, 0.757, 4.132], [5.639, 7.161, 4.784], [3.268, 4.355, 8.953], [9.446, 4.293, 2.216], [2.674, 0.606, 9.261], [3.566, 5.049, 1.853], [3.858, 4.188, 5.63], [2.926, 0.239, 6.058], [8.833, 8.676, 4.947]]}}, "structure_relaxed_by_dft": {"cubic_cell_side_angstrom": 10.675, "positions_angstrom": {"O": [[1.117, 7.12, 7.131], [7.421, 7.821, 10.064], [7.158, 5.706, 7.278], [2.434, 9.026, 6.415], [5.029, 3.44, 9.804], [5.101, 6.453, 10.578], [4.749, 8.406, 3.269], [4.654, 5.596, 7.947], [9.167, 5.625, 0.605], [0.229, 3.983, 0.196], [4.793, 8.995, 0.859], [10.118, 1.881, 5.836], [4.003, 1.182, 10.588], [0.216, 7.73, 1.087], [2.615, 4.477, 0.185], [9.718, 7.676, 3.482], [2.226, 4.511, 7.034], [7.66, 2.673, 8.888], [1.371, 0.628, 7.399], [4.781, 3.127, 1.728], [9.396, 10.446, 7.778], [10.444, 0.28, 1.874], [4.354, 0.413, 2.898], [7.394, 4.324, 1.641], [2.647, 6.786, 1.213], [7.667, 6.806, 4.957], [4.62, 3.175, 7.206], [10.527, 9.766, 5.434], [9.909, 5.205, 6.303], [5.081, 7.971, 6.398], [6.768, 9.128, 4.874], [7.02, 0.08, 8.638], [7.579, 3.332, 6.432], [2.42, 6.419, 9.243], [10.14, 8.64, 9.231], [8.748, 10.158, 0.117], [1.969, 0.273, 3.963], [4.062, 0.223, 7.79], [7.192, 5.145, 9.595], [2.497, 2.334, 5.461], [6.543, 1.581, 0.475], [6.664, 10.189, 2.298], [10.272, 5.745, 8.852], [2.266, 2.221, 1.728], [2.236, 2.594, 8.751], [8.676, 10.594, 3.84], [1.947, 9.261, 9.224], [7.276, 1.979, 3.123], [8.336, 4.366, 3.948], [0.455, 5.646, 2.435], [9.056, 2.591, 0.733], [4.702, 10.541, 5.369], [6.969, 7.672, 2.14], [0.759, 0.789, 10.141], [7.068, 0.705, 6.122], [5.916, 4.942, 5.045], [10.057, 2.948, 8.262], [10.458, 2.64, 2.979], [3.687, 6.244, 5.373], [5.404, 5.655, 2.563], [1.643, 8.059, 3.37], [9.517, 7.738, 6.822], [7.192, 8.473, 7.656], [4.474, 8.241, 8.667], [3.171, 4.199, 3.585], [5.05, 2.517, 4.425], [2.237, 9.574, 0.981]], "Si": [[5.113, 2.284, 0.315], [5.853, 8.82, 2.05], [0.394, 7.288, 2.697], [10.358, 6.403, 7.345]], "Ta": [[8.251, 9.338, 9.093], [8.069, 5.058, 5.717]], "Zr": [[6.932, 6.133, 0.828], [0.992, 2.757, 7.074], [5.817, 9.944, 7.064], [0.516, 2.074, 0.996], [3.215, 7.187, 7.131], [6.269, 3.89, 8.056], [8.056, 0.88, 1.508], [0.472, 9.23, 7.361], [3.412, 8.018, 10.408], [3.266, 2.028, 3.371], [6.142, 6.966, 8.633], [9.016, 4.023, 9.762], [6.28, 0.477, 4.161], [6.274, 3.789, 3.292], [8.498, 1.564, 7.34], [0.242, 9.623, 0.21], [2.978, 9.475, 2.784], [0.855, 5.907, 0.063], [10.44, 0.769, 4.119], [5.623, 7.123, 4.682], [3.276, 4.35, 8.952], [9.434, 4.287, 2.226], [2.678, 0.612, 9.263], [3.603, 5.102, 1.841], [3.844, 4.169, 5.618], [2.904, 0.254, 6.044], [8.784, 8.661, 4.92]]}}, "run_times": ["melt and quench on the learned potential PET-MAD-S 1.6 (with VASP's single points, to correct its pressure), 6 runs (100 to 101 atoms): 7,303 to 11,022 s each on 4 vCPUs (AMD EPYC).", "r²SCAN+rVV10 relaxation in VASP, 6 runs (100 to 101 atoms): 326 to 713 s each on 16 vCPUs (AMD EPYC, Intel Xeon).", "r²SCAN response to a field in VASP, 4 runs (100 to 101 atoms): 1,752 to 2,293 s each on 16 vCPUs (AMD EPYC, Intel Xeon).", "r²SCAN+rVV10 force constants in VASP, 4 runs (100 to 101 atoms): 612 to 753 s each on 16 vCPUs (AMD EPYC, Intel Xeon).", "r²SCAN+rVV10 elastic constants in VASP, 6 runs (100 to 101 atoms): 937 to 1,343 s each on 16 vCPUs (AMD EPYC).", "HSE06 levels in VASP, 4 runs (100 to 101 atoms): 214 to 293 s each on 16 vCPUs (AMD EPYC, Intel Xeon).", "r²SCAN optical spectrum in VASP, 4 runs (100 to 101 atoms): 733 to 1,286 s each on 16 vCPUs (AMD EPYC, Intel Xeon)."]}